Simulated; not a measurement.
{"material": "amorphous SiO₂/largely crystalline HfO₂ with an oxide layer of 50% Gd and 50% Sm, at 3.6×10¹⁴ cations/cm²", "family": "thinner and thicker dipole layers between amorphous silica and largely crystalline hafnia", "design": {"dopant": "Sm", "codopant": "Gd", "share": 50, "cations": 4}, "added_cations_1e14_per_cm2": {"Gd": 1.81, "Sm": 1.81}, "method": "Learned potentials made this structure. NEP89 quenched the two films, and PET-MAD relaxed them, and then, with every mass set to 25 u, melted the middle of the stack at 5000 K, held it at 3200 K for 4.5 ps, cooled it to 1400 K in 9 ps and then to 100 K, and relaxed it. r²SCAN in VASP at 420 eV (PAW, Γ point, dipole correction) then relaxed it for up to 12 steps, towards 0.12 eV/Å. Atoms tagged 0 stayed where the potentials put them, and those tagged 2 moved as one body. A threshold shift is the vacuum step of a blank, which is the same stack with a layer of HfO₂, less this stack's. The learned potential is poor for open 4f shells, so it melted Y in place of Gd, and only the DFT relaxation tells the two apart. There Gd is trivalent, with its 4f electrons held in the core, so their levels are left out of the gap. The learned potential is poor for open 4f shells, so it melted Y in place of Sm, and only the DFT relaxation tells the two apart. There Sm is trivalent, with its 4f electrons held in the core, so their levels are left out of the gap. Our DFT code has no PAW file of Eu, Gd or Yb with 4f in the core, so VASP calculated these cells. The undoped ones are our DFT code's. The blank's layer has as many cations as this one. What HSE06 adds to the blank is taken from a blank with eight. No cell was tested for whether bonds still join the silica to the hafnia.", "check_against_measurements": "At this dose the method failed its check. With La, Al and Y, mean shifts from the blank were 0.165 V off, where predicting no shift gives 0.166, though the three came out in the measured order. From the stack with no layer, which wasn't the check's zero, they were 0.05 V off. The measured values were interpolated or scaled from other doses, and the other elements and quantities are unchecked at this one. Measured with Gd alone, in other stacks: about −0.35 V from a cap of unknown dose, though +0.11 V without the gate's silicon overlayer (Caraveo-Frescas et al., Applied Physics Letters, 2012). No measured shift was compared for Sm.", "limits": "There is no silicon channel, gate metal or fixed charge, and the layer was put at the interface by hand. The potentials have no explicit long-range electrostatics. PET-MAD's energies favour large dipoles more than r²SCAN's do, so it probably exaggerates differences between layers. The slab's free faces can set its gap. The melt's height is fixed by an assumed volume for each oxide, which the added thickness mostly repeats.", "note": "This is one small glass. Its step scatters from glass to glass by 0.6 to 1.2 V, depending on the layer, so only the mean of many is a prediction. A state's shares are of its weight inside VASP's PAW spheres, and another division would give other shares.", "caution": "Some of these results are doubtful; see the notes after them.", "zero_of_the_shifts": "The blank only adds HfO₂ to HfO₂, which should shift nothing, yet its vacuum step lies 0.21 ± 0.05 V from that of the stack with no layer, for an unknown cause. So the zero of these shifts is unsure by about that much, and those from the blank were mostly more negative than the measured ones.", "threshold_shift_of_all_cells_V": {"mean": -0.301, "standard_error": 0.076, "cells": 128, "mean_from_the_stack_with_no_layer": -0.088}, "r2SCAN": {"vacuum_step_hafnia_less_silica_eV": -1.065, "slab_gap_eV": 4.213, "highest_filled_state_shares": {"O": 0.92, "Si": 0.0, "Hf": 0.06, "Gd": 0.02, "Sm": 0.0}, "lowest_empty_state_shares": {"O": 0.2, "Si": 0.01, "Hf": 0.74, "Gd": 0.01, "Sm": 0.03}, "threshold_shift_V": 0.387, "largest_force_left_eV_per_angstrom": 0.205, "dopants": {"Gd": {"effective_coordination_number": 5.96, "oxygen_bond_angstrom": 2.299, "share_of_its_oxygens_on_Si": 0.0, "share_of_its_oxygens_on_Hf": 1.0}, "Sm": {"effective_coordination_number": 4.54, "oxygen_bond_angstrom": 2.271, "share_of_its_oxygens_on_Si": 0.38, "share_of_its_oxygens_on_Hf": 0.62}}, "Si_O_Si_bridges": 44, "oxygens_on_one_Si": 8, "O_O_bonds": 0}, "structure_from_the_learned_potentials": {"cell_angstrom": [10.5, 10.5, 28.0], "elements": "O Si O Si O O O O O O Si O Si O O O O Si O Si O O O Si O O Si O O O O Si Si Si O O Si O Si O O O O O O O Si Si Si O Si O Si Si O Si O O O O Si O Si Si O O O O O O Si O O Hf O O O O O O O Hf O O Hf O O Hf Hf Hf Hf O O O O O Hf O O O O O Hf O Hf Hf Hf O Hf O Hf Hf O O O Hf O Hf Hf O O O O Hf O O O O O O Hf O O Hf O O Hf O O Hf Hf O O O Gd O O Sm O Gd Sm O O O", "tags": "1000110001011011010110111001100111110001110011100010011110000100000001001121121222111222111222112121122121211221121121122122122221122211211222111111111111", "positions_angstrom": [[1.556, 3.704, 9.78], [8.499, 0.38, 6.457], [6.005, 5.307, 8.049], [9.253, 5.872, 6.992], [6.771, 1.774, 12.423], [6.963, 3.719, 9.942], [2.183, 1.842, 8.238], [8.112, 10.235, 7.9], [0.698, 2.908, 6.317], [6.125, 8.942, 9.207], [9.8, 2.844, 7.164], [9.053, 5.273, 10.318], [1.029, 2.199, 9.328], [5.594, 0.103, 7.431], [3.066, 3.312, 11.84], [10.313, 1.574, 13.122], [1.512, 9.627, 7.906], [6.231, 8.303, 10.656], [10.091, 1.973, 8.501], [9.008, 6.828, 9.949], [4.312, 4.033, 9.667], [7.318, 10.379, 5.445], [6.665, 0.86, 9.906], [2.937, 4.211, 10.504], [6.582, 9.527, 11.757], [7.854, 5.862, 6.16], [1.434, 7.113, 6.143], [10.198, 9.003, 13.104], [2.921, 8.358, 9.81], [1.994, 0.681, 5.877], [9.397, 4.352, 7.531], [1.886, 6.293, 14.426], [9.997, 1.488, 11.574], [0.479, 7.864, 12.296], [0.522, 6.646, 13.474], [4.88, 7.586, 11.271], [5.011, 2.874, 6.242], [5.503, 6.865, 5.942], [4.252, 7.87, 5.95], [7.579, 7.378, 10.628], [2.123, 7.963, 12.105], [0.821, 1.249, 10.63], [9.069, 6.907, 8.255], [4.816, 9.271, 5.234], [8.158, 6.43, 14.15], [10.228, 7.505, 10.852], [8.261, 4.003, 10.884], [2.5, 8.381, 8.298], [2.096, 2.129, 6.633], [8.59, 2.023, 6.435], [3.226, 7.377, 11.044], [5.71, 4.23, 5.661], [5.738, 3.947, 8.925], [6.982, 3.17, 13.362], [8.813, 0.342, 11.368], [7.216, 0.574, 11.424], [9.323, 2.808, 10.9], [1.685, 7.072, 7.762], [0.053, 6.23, 6.024], [9.991, 10.393, 6.151], [1.025, 9.971, 6.376], [7.807, 4.193, 12.414], [6.66, 10.376, 8.612], [6.28, 5.552, 6.448], [3.852, 8.416, 7.416], [5.303, 1.534, 5.36], [3.381, 3.003, 6.208], [5.571, 2.79, 7.787], [1.128, 8.597, 5.548], [2.868, 5.826, 10.785], [5.718, 0.02, 5.807], [2.946, 6.941, 5.457], [0.94, 5.527, 15.532], [3.965, 8.353, 16.202], [6.401, 9.112, 20.946], [2.66, 2.43, 17.541], [6.803, 10.261, 16.968], [6.398, 3.865, 20.948], [0.994, 5.358, 18.897], [8.151, 3.539, 22.759], [8.151, 8.79, 22.759], [4.649, 4.979, 21.241], [10.207, 2.923, 17.227], [9.767, 0.19, 16.807], [9.872, 1.279, 18.498], [9.9, 9.113, 20.943], [1.157, 1.097, 22.706], [8.149, 10.228, 21.233], [9.634, 6.728, 15.299], [5.791, 0.336, 15.381], [4.541, 3.431, 17.18], [9.903, 1.138, 20.752], [4.651, 1.097, 22.705], [2.897, 3.866, 20.948], [5.516, 3.778, 13.537], [0.952, 0.189, 19.063], [4.651, 10.227, 21.234], [10.163, 7.698, 17.306], [1.148, 3.537, 22.766], [7.765, 2.952, 14.806], [5.091, 2.246, 18.581], [6.4, 6.389, 20.756], [2.899, 7.643, 22.338], [4.013, 10.341, 16.314], [2.899, 2.39, 22.333], [3.564, 3.552, 13.698], [9.9, 2.392, 22.334], [2.098, 2.925, 14.875], [9.69, 6.228, 18.601], [1.145, 8.79, 22.76], [1.15, 4.977, 21.241], [8.142, 3.602, 16.689], [6.372, 4.519, 17.074], [2.902, 1.143, 20.746], [7.855, 7.525, 18.472], [1.499, 3.696, 16.552], [4.646, 3.537, 22.762], [6.364, 6.063, 18.509], [8.597, 9.072, 17.408], [9.903, 3.862, 20.947], [8.143, 1.1, 22.703], [7.907, 2.196, 18.071], [1.156, 6.349, 22.71], [1.149, 10.229, 21.233], [8.34, 10.362, 19.088], [2.904, 6.393, 20.754], [2.898, 9.117, 20.951], [9.899, 6.389, 20.756], [8.152, 6.349, 22.712], [8.695, 8.581, 15.439], [6.407, 0.841, 18.716], [6.398, 1.139, 20.747], [4.651, 8.786, 22.759], [6.401, 7.641, 22.338], [5.113, 7.146, 17.352], [5.429, 8.876, 14.748], [9.9, 7.645, 22.335], [4.676, 5.12, 19.124], [9.093, 5.39, 16.719], [6.398, 2.392, 22.331], [8.152, 4.979, 21.239], [4.65, 6.346, 22.716], [2.524, 7.623, 15.032], [4.846, 10.16, 19.169], [2.942, 6.426, 18.501], [4.995, 2.247, 15.601], [2.774, 8.474, 17.798], [9.621, 0.131, 14.512], [7.472, 0.034, 14.245], [2.986, 0.318, 18.297], [7.248, 8.341, 13.753], [3.014, 5.415, 13.72], [8.14, 5.008, 19.11], [3.16, 4.899, 16.829]]}, "structure_after_r2SCAN": {"cell_angstrom": [10.5, 10.5, 28.0], "elements": "O Si O Si O O O O O O Si O Si O O O O Si O Si O O O Si O O Si O O O O Si Si Si O O Si O Si O O O O O O O Si Si Si O Si O Si Si O Si O O O O Si O Si Si O O O O O O Si O O Hf O O O O O O O Hf O O Hf O O Hf Hf Hf Hf O O O O O Hf O O O O O Hf O Hf Hf Hf O Hf O Hf Hf O O O Hf O Hf Hf O O O O Hf O O O O O O Hf O O Hf O O Hf O O Hf Hf O O O Gd O O Sm O Gd Sm O O O", "tags": "1000110001011011010110111001100111110001110011100010011110000100000001001121121222111222111222112121122121211221121121122122122221122211211222111111111111", "positions_angstrom": [[1.566, 3.604, 9.883], [8.499, 0.38, 6.457], [6.005, 5.307, 8.049], [9.253, 5.872, 6.992], [6.62, 1.648, 12.47], [6.946, 3.676, 9.938], [2.183, 1.842, 8.238], [8.112, 10.235, 7.9], [0.698, 2.908, 6.317], [6.16, 8.893, 9.132], [9.8, 2.844, 7.164], [8.99, 5.216, 10.346], [1.021, 2.142, 9.345], [5.594, 0.103, 7.431], [3.217, 3.134, 11.838], [10.32, 1.53, 13.075], [1.512, 9.627, 7.906], [6.22, 8.248, 10.576], [10.091, 1.973, 8.501], [9.016, 6.762, 9.944], [4.307, 4.012, 9.641], [7.318, 10.379, 5.445], [6.641, 0.826, 9.918], [2.979, 4.095, 10.562], [6.481, 9.459, 11.684], [7.854, 5.862, 6.16], [1.434, 7.113, 6.143], [10.245, 8.856, 13.013], [2.929, 8.278, 9.805], [1.994, 0.681, 5.877], [9.397, 4.352, 7.531], [1.91, 6.021, 14.342], [9.963, 1.41, 11.543], [0.534, 7.71, 12.253], [0.552, 6.46, 13.4], [4.908, 7.462, 11.19], [5.011, 2.874, 6.242], [5.503, 6.865, 5.942], [4.252, 7.87, 5.95], [7.599, 7.356, 10.634], [2.172, 7.858, 12.094], [0.77, 1.115, 10.582], [9.069, 6.907, 8.255], [4.816, 9.271, 5.234], [8.178, 6.004, 14.059], [10.28, 7.378, 10.806], [8.243, 3.903, 10.889], [2.5, 8.381, 8.298], [2.096, 2.129, 6.633], [8.59, 2.023, 6.435], [3.246, 7.264, 11.017], [5.71, 4.23, 5.661], [5.738, 3.947, 8.925], [6.938, 3.025, 13.416], [8.738, 0.283, 11.432], [7.132, 0.494, 11.455], [9.312, 2.719, 10.83], [1.685, 7.072, 7.762], [0.053, 6.23, 6.024], [9.991, 10.393, 6.151], [1.025, 9.971, 6.376], [7.809, 3.971, 12.428], [6.66, 10.376, 8.612], [6.28, 5.552, 6.448], [3.852, 8.416, 7.416], [5.303, 1.534, 5.36], [3.381, 3.003, 6.208], [5.571, 2.79, 7.787], [1.128, 8.597, 5.548], [2.869, 5.716, 10.815], [5.718, 0.02, 5.807], [2.946, 6.941, 5.457], [0.964, 5.25, 15.434], [3.993, 8.014, 16.134], [6.394, 8.506, 20.756], [2.611, 2.158, 17.469], [6.766, 9.811, 16.769], [6.392, 3.26, 20.757], [0.969, 4.827, 18.592], [8.144, 2.933, 22.568], [8.144, 8.185, 22.569], [4.642, 4.374, 21.05], [10.188, 2.437, 17.149], [9.732, -0.3, 16.729], [9.85, 0.774, 18.388], [9.893, 8.508, 20.752], [1.15, 0.491, 22.515], [8.142, 9.622, 21.042], [9.641, 6.352, 15.18], [5.712, -0.011, 15.213], [4.491, 3.04, 17.046], [9.896, 0.533, 20.561], [4.644, 0.491, 22.515], [2.89, 3.261, 20.758], [5.548, 3.782, 13.651], [0.937, -0.322, 18.908], [4.644, 9.621, 21.043], [10.128, 7.27, 17.181], [1.141, 2.931, 22.576], [7.749, 2.616, 14.814], [5.03, 1.619, 18.254], [6.393, 5.784, 20.566], [2.892, 7.037, 22.147], [4.003, 10.0, 16.201], [2.892, 1.784, 22.142], [3.609, 3.275, 13.744], [9.893, 1.787, 22.143], [2.027, 2.696, 14.81], [9.67, 5.754, 18.415], [1.138, 8.184, 22.57], [1.143, 4.372, 21.05], [8.157, 3.181, 16.725], [6.358, 4.061, 16.956], [2.895, 0.538, 20.555], [7.846, 7.002, 18.29], [1.428, 3.41, 16.504], [4.639, 2.931, 22.571], [6.338, 5.58, 18.357], [8.548, 8.601, 17.238], [9.896, 3.256, 20.756], [8.136, 0.494, 22.513], [7.891, 1.686, 18.009], [1.149, 5.744, 22.519], [1.142, 9.624, 21.042], [8.306, 9.811, 18.93], [2.898, 5.787, 20.563], [2.891, 8.512, 20.76], [9.892, 5.783, 20.566], [8.145, 5.743, 22.521], [8.664, 8.18, 15.28], [6.388, 0.292, 18.538], [6.391, 0.534, 20.557], [4.644, 8.181, 22.569], [6.394, 7.035, 22.147], [5.1, 6.724, 17.279], [5.346, 8.567, 14.591], [9.893, 7.04, 22.145], [4.668, 4.548, 18.93], [9.169, 4.927, 16.56], [6.391, 1.786, 22.14], [8.145, 4.373, 21.048], [4.643, 5.741, 22.525], [2.574, 7.334, 14.95], [4.85, 9.596, 19.002], [2.944, 6.013, 18.322], [4.81, 1.929, 15.332], [2.766, 8.091, 17.662], [9.558, -0.031, 14.414], [7.381, -0.294, 14.103], [2.992, -0.008, 18.174], [7.19, 7.93, 13.569], [3.005, 5.126, 13.631], [8.148, 4.462, 18.889], [3.193, 4.528, 16.622]]}, "notes_on_the_results": {"known_limit": "Where our DFT code holds a lanthanide's 4f shell in the core, it uses pslibrary's PAW files with an added f projector. That projector was set by agreement with VASP, so a repeat in VASP isn't wholly independent. "}, "run_times": ["melt and quench of 2 cells with the learned potential PET-MAD, 64 runs (154 atoms): 2,703 to 4,880 s each on 4 vCPUs (AMD EPYC).", "r²SCAN relaxation in VASP, 128 runs (154 atoms): 825 to 3,685 s each on 16 vCPUs (AMD EPYC, Intel Xeon).", "HSE06 single point in VASP, 4 runs (154 atoms): 1,452 to 1,565 s each on 16 vCPUs (AMD EPYC)."]}